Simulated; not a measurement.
{"formula": "Ba4NiRh2Zn", "space_group": "P-6m2", "property": "plasma frequency and Fermi velocity", "method": {"name": "r²SCAN+rVV10", "program": "The DFT code and BoltzTraP2 26.3.1", "known_error": "In our tests on 28 metals, its plasma frequencies missed the measured ones by 13% in the median and were mostly too high, most of all in the magnets Fe and FeSn, at 1.7 and 2.6 times the measured."}, "notes": ["BoltzTraP2 interpolated the bands from 96 irreducible k-points. The sums over the Fermi surface are at 300 K, without spin–orbit coupling. The plasma frequency is Drude's, unscreened. All electrons are taken to have one mean free path λ, which isn't calculated. Correlations that make electrons heavier are left out.", "These are the figures of the magnetic order that is given, and can change much with that order."], "caution": "The crystal's structure or ground state is in some doubt; see the notes after the results.", "values": {"plasma_frequency_eV": 1.4, "rms_fermi_velocity_1e5_m_per_s": 2.73, "resistivity_times_mean_free_path_1e-16_ohm_m2": 74.5, "lowest_plasma_frequency_eV": 0.4, "highest_plasma_frequency_eV": 1.69, "resistivity_times_mean_free_path_along_best_axis_1e-16_ohm_m2": 51.5, "resistivity_times_mean_free_path_along_worst_axis_1e-16_ohm_m2": 688}, "structure": {"cell": {"a": 4.343, "c": 16.906}, "sites": [["Ba", "2g", 0, 0, 0.3736], ["Ba", "2h", "1/3", "2/3", 0.1189], ["Ni", "1a", 0, 0, 0], ["Rh", "1e", "2/3", "1/3", 0], ["Rh", "1f", "2/3", "1/3", 0.5], ["Zn", "1d", "1/3", "2/3", 0.5]], "relaxed_in": "r²SCAN+rVV10", "starting_structure": "a calculated one from the Open Quantum Materials Database"}, "ground_state": {"method": "r²SCAN+rVV10", "program": "dft", "energy_above_hull_meV_per_atom": 12, "magnetic_order": "antiferromagnetic"}, "notes_on_the_results": {"notes": ["The plasma frequency is 1.69 eV in the ab plane and 0.40 along c, with a root mean square of 1.40. On their own k-mesh, these sums have 0.35 states per eV and atom at the Fermi level.", "The resistivity times λ is 51.5 × 10⁻¹⁶ Ω m² in the ab plane and 688 along c, with a harmonic mean of 74.5.", "The remaining notes are on the crystal's structure and ground state.", "DFT often gives a metal weak moments that the real one lacks, so this one's may not be real."]}, "run_times": {"this_property": ["r²SCAN+rVV10 single point with band energies, 5 runs (16 atoms, 288 k-points, spin-polarised): from 93 s (bands at 54 k-points) to 7.8 min (bands at 320 k-points) on 16 vCPUs (AMD EPYC), summing to 19 min.", "BoltzTraP2, band interpolation and Boltzmann transport, 3 runs (16 atoms): from 4 s (22 bands, 32 irreducible k-points) to 7 s (22 bands, 96 irreducible k-points) on 4 vCPUs (AMD EPYC), summing to 15 s.", "Together these used 5.1 vCPU-hours."]}}